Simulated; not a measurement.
{"formula": "ThIn", "space_group": "Pbcm", "property": "electric field gradients and quadrupole couplings", "method": {"name": "r²SCAN", "program": "dft", "known_error": "In our tests on 74 crystals, 83 quadrupole couplings of various elements lay typically 10% from the measured ones, and within 25% four times in five, though small ones can be far off."}, "notes": ["The gradients are for atoms at rest. Vzz is the tensor's principal value of largest size. A coupling is the size of eQVzz/h, for the isotope's tabulated quadrupole moment Q (Stone, IAEA, INDC(NDS)-0833, 2021). A site's number counts its element's sites in the structure's order.", "Spin–orbit coupling is left out, which can move the gradients at and beside Th and In. In our tests it moved some heavy elements' by next to nothing, and Bi's in Bi₂Se₃ by over half.", "We haven't compared a gradient at Th1, Th2 and Th3 with measurement, so the known error doesn't cover it."], "caution": "Some of these results are doubtful; see the notes after them.", "structure": {"cell": {"a": 10.882, "b": 9.996, "c": 6.51}, "sites": [["Th", "4c", 0.1121, 0.25, 0], ["Th", "4d", 0.1913, 0.6303, 0.25], ["Th", "4d", 0.3826, 0.032, 0.25], ["In", "4c", 0.5685, 0.25, 0], ["In", "4d", 0.0907, 0.9476, 0.25], ["In", "4d", 0.3567, 0.3692, 0.25]], "relaxed_in": "r²SCAN", "starting_structure": "a measured one from the Crystallography Open Database"}, "values": {"sites": {"Th1": {"Vzz_1e21_V_per_m2": 52.0, "asymmetry": 0.2, "isotope": "229Th", "quadrupole_coupling_size_MHz": 3911, "highest_NQR_line_MHz": 1164}, "Th2": {"Vzz_1e21_V_per_m2": 7.1, "asymmetry": 0.86, "isotope": "229Th", "quadrupole_coupling_size_MHz": 534, "highest_NQR_line_MHz": 144}, "Th3": {"Vzz_1e21_V_per_m2": 10.3, "asymmetry": 0.06, "isotope": "229Th", "quadrupole_coupling_size_MHz": 774, "highest_NQR_line_MHz": 232}, "In1": {"Vzz_1e21_V_per_m2": -9.8, "asymmetry": 0.91, "Vzz_axis": "at 70° to its shortest bond (to In)", "isotope": "115In", "quadrupole_coupling_size_MHz": 183, "highest_NQR_line_MHz": 28.4}, "In2": {"Vzz_1e21_V_per_m2": -6.27, "asymmetry": 0.13, "Vzz_axis": "at 44° to its shortest bond (to Th)", "isotope": "115In", "quadrupole_coupling_size_MHz": 117, "highest_NQR_line_MHz": 19.5}, "In3": {"Vzz_1e21_V_per_m2": -6.24, "asymmetry": 0.57, "Vzz_axis": "at 77° to its shortest bond (to In)", "isotope": "115In", "quadrupole_coupling_size_MHz": 117, "highest_NQR_line_MHz": 18.9}}}, "ground_state": {"method": "r²SCAN", "program": "dft", "energy_above_hull_meV_per_atom": 0, "magnetic_order": "none"}, "notes_on_the_results": {"notes": ["By Löwdin's projections, In1's p orbital along the axis of Vzz holds 0.81 electrons, and the two across it 0.69 each on average; In2's p orbital along the axis of Vzz holds 0.81 electrons, and the two across it 0.76 each on average; In3's p orbital along the axis of Vzz holds 0.79 electrons, and the two across it 0.72 each on average. These counts move charge from anions to cations, so they compare only between sites with like neighbours, and to about 0.03 electron. In our tests an imbalance of under 0.2 electron followed the gradient poorly.", "At Th1, Th2 and Th3, a coarser mesh of k-points may change the gradient by up to a quarter, or by 0.04 × 10²¹ V/m² where it is small.", "Where the asymmetry is near 1, Vzz's sign and axis say little."]}, "run_times": {"this_property": ["r²SCAN single point with electric field gradients, 2 runs (24 atoms): 28 s (144 k-points) and 55 s (280 k-points) on 16 vCPUs (AMD EPYC).", "r²SCAN single point (24 atoms, 144 k-points): 47 s on 16 vCPUs (AMD EPYC).", "Together these used 35 vCPU-minutes."]}}